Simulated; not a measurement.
{"series": "an adatom's exchange into the top layer, as the crystal changes (dopant: Ge; its sublattice: cation sites; face: (10-10); cover: none)", "what_changes": "the crystal", "about": "These values are gathered from the members' own records, and the series may have further members that aren't given here. A pair of members is compared in the methods that have both. The methods disagree on it if two put it in opposite orders, each by more than any stated margin, and it's otherwise too close to tell if one is within that margin. Signs are counted likewise. A percentage is null where the mean size is within the margin. Agreement between methods doesn't show that they're right.", "quantities": [{"quantity": "the barrier from the lowest earlier minimum on the surface to the saddle, in eV", "methods_and_checks": ["Plane-wave PAW DFT on slabs in the DFT code, with no zero-point terms. A learned potential proposed the structures, r²SCAN+rVV10 converged them, and any other method is a single point on those. This sort of step hasn't been checked against measurements. Where 17 of our saddles' energies from the gas were set against experiments, mostly for small molecules on silicon and metals, r²SCAN+rVV10 was off by 0.38 eV on average (70% of their mean size), and too low in 16. On the same structures the error was 0.30 eV (55%) in rev-vdW-DF2, 0.28 eV (51%) in RPBE. RPBE has no dispersion term, so can put a state that dispersion binds, as it does a large adsorbed molecule, far too high. The methods' agreement is therefore also counted without it."], "members": [{"member": "AlN", "r²SCAN+rVV10": 2.47, "HSE06-D3(BJ)": 2.51, "rev-vdW-DF2": 2.28, "RPBE": 2.27, "ωB97M-V": 2.64}, {"member": "GaN", "r²SCAN+rVV10": 1.22, "HSE06-D3(BJ)": 1.39, "rev-vdW-DF2": 1.07, "RPBE": 1.12}, {"member": "InN", "r²SCAN+rVV10": 0.69, "HSE06-D3(BJ)": 0.78, "rev-vdW-DF2": 0.63, "RPBE": 0.7}], "agreement": {"margin": 0.03, "all methods but RPBE": {"on_each_member's_sign": {"agree": 3, "disagree": 0}, "on_each_pair's_order": {"agree": 3, "disagree": 0}}, "all methods": {"on_each_member's_sign": {"agree": 3, "disagree": 0}, "on_each_pair's_order": {"agree": 3, "disagree": 0}}, "HSE06-D3(BJ) against r²SCAN+rVV10": {"on_each_member's_sign": {"agree": 3, "disagree": 0}, "on_each_pair's_order": {"agree": 3, "disagree": 0}, "mean_difference": 0.1, "mean_absolute_difference_as_percent_of_the_mean_size": 6.8, "mean_absolute_difference_in_changes_between_members_as_percent_of_their_mean_size": 7.3}, "rev-vdW-DF2 against r²SCAN+rVV10": {"on_each_member's_sign": {"agree": 3, "disagree": 0}, "on_each_pair's_order": {"agree": 3, "disagree": 0}, "mean_difference": -0.133, "mean_absolute_difference_as_percent_of_the_mean_size": 9.1, "mean_absolute_difference_in_changes_between_members_as_percent_of_their_mean_size": 7.3}, "RPBE against r²SCAN+rVV10": {"on_each_member's_sign": {"agree": 3, "disagree": 0}, "on_each_pair's_order": {"agree": 3, "disagree": 0}, "mean_difference": -0.0967, "mean_absolute_difference_as_percent_of_the_mean_size": 7.1, "mean_absolute_difference_in_changes_between_members_as_percent_of_their_mean_size": 11.8}}}, {"quantity": "the largest rise on the whole way from the reactants to the products, any desorption included, in eV", "methods_and_checks": ["Plane-wave PAW DFT on slabs in the DFT code, with no zero-point terms. A learned potential proposed the structures, r²SCAN+rVV10 converged them, and any other method is a single point on those. This sort of step hasn't been checked against measurements. Where 17 of our saddles' energies from the gas were set against experiments, mostly for small molecules on silicon and metals, r²SCAN+rVV10 was off by 0.38 eV on average (70% of their mean size), and too low in 16. On the same structures the error was 0.30 eV (55%) in rev-vdW-DF2, 0.28 eV (51%) in RPBE. RPBE has no dispersion term, so can put a state that dispersion binds, as it does a large adsorbed molecule, far too high. The methods' agreement is therefore also counted without it."], "members": [{"member": "AlN", "r²SCAN+rVV10": 2.47, "HSE06-D3(BJ)": 2.51, "rev-vdW-DF2": 2.28, "RPBE": 2.27, "ωB97M-V": 2.64}, {"member": "GaN", "r²SCAN+rVV10": 1.22, "HSE06-D3(BJ)": 1.39, "rev-vdW-DF2": 1.07, "RPBE": 1.12}, {"member": "InN", "r²SCAN+rVV10": 0.69, "HSE06-D3(BJ)": 0.78, "rev-vdW-DF2": 0.63, "RPBE": 0.7}], "agreement": {"margin": 0.03, "all methods but RPBE": {"on_each_member's_sign": {"agree": 3, "disagree": 0}, "on_each_pair's_order": {"agree": 3, "disagree": 0}}, "all methods": {"on_each_member's_sign": {"agree": 3, "disagree": 0}, "on_each_pair's_order": {"agree": 3, "disagree": 0}}, "HSE06-D3(BJ) against r²SCAN+rVV10": {"on_each_member's_sign": {"agree": 3, "disagree": 0}, "on_each_pair's_order": {"agree": 3, "disagree": 0}, "mean_difference": 0.1, "mean_absolute_difference_as_percent_of_the_mean_size": 6.8, "mean_absolute_difference_in_changes_between_members_as_percent_of_their_mean_size": 7.3}, "rev-vdW-DF2 against r²SCAN+rVV10": {"on_each_member's_sign": {"agree": 3, "disagree": 0}, "on_each_pair's_order": {"agree": 3, "disagree": 0}, "mean_difference": -0.133, "mean_absolute_difference_as_percent_of_the_mean_size": 9.1, "mean_absolute_difference_in_changes_between_members_as_percent_of_their_mean_size": 7.3}, "RPBE against r²SCAN+rVV10": {"on_each_member's_sign": {"agree": 3, "disagree": 0}, "on_each_pair's_order": {"agree": 3, "disagree": 0}, "mean_difference": -0.0967, "mean_absolute_difference_as_percent_of_the_mean_size": 7.1, "mean_absolute_difference_in_changes_between_members_as_percent_of_their_mean_size": 11.8}}}, {"quantity": "the reaction energy, in eV", "methods_and_checks": ["Plane-wave PAW DFT on slabs in the DFT code, with no zero-point terms. A learned potential proposed the structures, r²SCAN+rVV10 converged them, and any other method is a single point on those. This sort of step hasn't been checked against measurements. Where 17 of our saddles' energies from the gas were set against experiments, mostly for small molecules on silicon and metals, r²SCAN+rVV10 was off by 0.38 eV on average (70% of their mean size), and too low in 16. On the same structures the error was 0.30 eV (55%) in rev-vdW-DF2, 0.28 eV (51%) in RPBE. RPBE has no dispersion term, so can put a state that dispersion binds, as it does a large adsorbed molecule, far too high. The methods' agreement is therefore also counted without it."], "members": [{"member": "AlN", "r²SCAN+rVV10": 1.31, "HSE06-D3(BJ)": 1.22, "rev-vdW-DF2": 1.16, "RPBE": 1.22, "ωB97M-V": 1.07}, {"member": "GaN", "r²SCAN+rVV10": -0.48, "HSE06-D3(BJ)": -0.52, "rev-vdW-DF2": -0.63, "RPBE": -0.62}, {"member": "InN", "r²SCAN+rVV10": -1.01, "HSE06-D3(BJ)": -1.04, "rev-vdW-DF2": -1.11, "RPBE": -1.12}], "agreement": {"margin": 0.03, "all methods but RPBE": {"on_each_member's_sign": {"agree": 3, "disagree": 0}, "on_each_pair's_order": {"agree": 3, "disagree": 0}}, "all methods": {"on_each_member's_sign": {"agree": 3, "disagree": 0}, "on_each_pair's_order": {"agree": 3, "disagree": 0}}, "HSE06-D3(BJ) against r²SCAN+rVV10": {"on_each_member's_sign": {"agree": 3, "disagree": 0}, "on_each_pair's_order": {"agree": 3, "disagree": 0}, "mean_difference": -0.0533, "mean_absolute_difference_as_percent_of_the_mean_size": 5.7, "mean_absolute_difference_in_changes_between_members_as_percent_of_their_mean_size": 2.6}, "rev-vdW-DF2 against r²SCAN+rVV10": {"on_each_member's_sign": {"agree": 3, "disagree": 0}, "on_each_pair's_order": {"agree": 3, "disagree": 0}, "mean_difference": -0.133, "mean_absolute_difference_as_percent_of_the_mean_size": 14.3, "mean_absolute_difference_in_changes_between_members_as_percent_of_their_mean_size": 2.2}, "RPBE against r²SCAN+rVV10": {"on_each_member's_sign": {"agree": 3, "disagree": 0}, "on_each_pair's_order": {"agree": 3, "disagree": 0}, "mean_difference": -0.113, "mean_absolute_difference_as_percent_of_the_mean_size": 12.1, "mean_absolute_difference_in_changes_between_members_as_percent_of_their_mean_size": 2.2}}}]}